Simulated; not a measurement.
{"formula": "CoRuP4", "space_group": "P2/m", "property": "optical response and colour of a metal", "method": {"name": "r²SCAN", "program": "dft", "known_error": "In our tests on 21 metals, its reflectance near 633 nm missed the measured one by 4 percentage points in the median, but by 19 to 28 in copper, TiN and AuAl₂, and in an earlier test by 38 in VN."}, "notes": ["The spectrum is that of independent particles, without local fields or spin–orbit coupling. The free electrons' damping isn't calculated, but taken as 0.1 eV. The transitions between bands are smeared by 0.1 eV, and their lifetimes, which would smooth peaks and dips, are left out.", "A reflectance is a flat surface's at normal incidence, and the colour is that of its mirror reflection in daylight. They and ε are means over polarisations. The film is free-standing and has that mean ε, and the sunlight is AM1.5G. The sphere is far smaller than the wavelength, and a value for a range is a mean over photon energy.", "The lowest plasmon is taken as the first energy at which ε₁ rises through zero with an ε₂ under 2, or under 5 if that zero is sharp. The strongest peak of energy loss can lie far higher. Over 8 eV ε₁ often grazes zero, so the plasmon can be many eV wide, and another zero could have counted. Its energy hasn't been tested against measurement.", "The remaining notes are on the crystal's structure and ground state.", "r²SCAN puts the magnetic metals Cr, Fe and Co too low in energy beside many of their compounds, so one that has been made can seem unstable, most of all where that element is among its competing phases."], "values": {"unscreened_plasma_energy_of_free_electrons_eV": 2.19, "least_unscreened_plasma_energy_over_polarisations_eV": 1.56, "polarisation_of_plasmon_and_onset": "in the direction in which the crystal conducts best", "lowest_plasmon_eV": 22.81, "interband_onset_eV": 0.52, "reflectance_percent": {"450 nm": 45, "550 nm": 43, "633 nm": 43, "650 nm": 43}, "permittivity_at_633_nm": {"ε1": 19, "ε2": 9.7}, "interband_ε2": {"0.5 eV": 0.74, "0.75 eV": 2.1, "1 eV": 5.0, "1.25 eV": 3.9, "1.5 eV": 4.5, "2 eV": 9.6, "3 eV": 14, "5 eV": 18}, "colour_CIELAB": {"L*": 72, "a*": 0, "b*": -2, "C*": 2}, "sunlight_absorbed_by_an_opaque_piece_percent": 58, "daylight_through_a_10_nm_film_percent": 30, "width_of_hyperbolic_range_eV": 0.17, "absorption_of_a_small_sphere_in_water_um2_per_um3": {"400 to 700 nm": 4.4, "700 to 1350 nm": 1.6}, "mean_interband_ε2_from_800_to_2500_nm": 3.4}, "structure": {"cell": {"a": 4.959, "b": 2.906, "c": 5.732, "beta": 89.97}, "sites": [["Co", "1a", 0, 0, 0], ["Ru", "1h", 0.5, 0.5, 0.5], ["P", "2m", 0.1604, 0, 0.6351], ["P", "2n", 0.3209, 0.5, 0.1199]], "relaxed_in": "r²SCAN", "starting_structure": "a guess, made by putting other elements into a structure that a learned potential had relaxed, and scaling its cell"}, "ground_state": {"method": "r²SCAN", "program": "dft", "energy_above_hull_meV_per_atom": 34, "magnetic_order": "none"}, "notes_on_the_results": {"notes": ["The free electrons' plasma energy is 2.19 eV (2.9 along b, 1.9 at 26° from a and 1.6 at 26° from c). The plasmon is given for light polarised in the direction in which the crystal conducts best. That polarisation's ε₁ first rises through zero at 0.63 eV, but with an ε₂ of 4.9 that is too damped to count as a plasmon. With such a loss a zero counts only if its width is under a fifth of its energy, and this one's width is 0.14 eV, which depends on the assumed damping. The lowest zero that is sharp, or has little loss, is the plasmon at 22.81 eV.", "Up to 8 eV, the mean ε₂ of the transitions between bands has a local peak of 25 at 3.5 eV. For light polarised in the direction in which the crystal conducts best, the ε₂ of the transitions between bands first reaches 1 at 0.52 eV. A clear window, in which it stays under 1 just above the plasmon, is looked for only where the plasmon lies under 5 eV.", "At 633 nm, depending on the polarisation, the reflectance runs from 40 to 45%, a contrast of 5 points.", "Between 0.5 and 5 eV, a small sphere of it in water absorbs with its most prominent peak at 0.59 eV, where its cross-section for each volume is 4.2 μm² per μm³ and ε is −3.1 + 5.4i for the polarisation that absorbs most. By 5 eV that cross-section has risen further, to 30. The sphere's plasmon needs ε₁ near −3.5 and a small ε₂.", "From 0.38 eV to 0.55 eV the crystal is hyperbolic: ε₁ is negative for one polarisation and positive for another, and in both larger in size than ε₂. The loss matters least at 0.43 eV, where ε is −24 + 11i along b and 8.7 + 3.9i at 18° from c. Its lower end is set by the positive ε₁, and just beyond it ε is 4.6 + 5.2i at 20° from c. Its upper end is set by the negative ε₁, and just beyond it ε is −5.7 + 5.9i along b."]}, "run_times": {"this_property": ["r²SCAN single point with independent-particle optics (6 atoms, 720 k-points, 360-point k-mesh for the optics, 64 bands, k·p interpolation between the k-points): 55 s on 4 vCPUs (AMD EPYC)."]}}